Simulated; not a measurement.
{"formula": "CaRhO3", "space_group": "Cmcm", "property": "Bader charges", "method": {"name": "r²SCAN, with Bader's analysis of the density", "program": "our DFT code", "known_error": "In our tests on over 100 crystals, our DFT code's and VASP's mean charges of an element differed by 0.01 e in the median, and by about 0.3 e at most, in perchlorates, where our DFT code's match a calculation with all the electrons."}, "notes": ["A Bader charge is not an oxidation state: in a salt it's usually smaller, and in an alloy it also counts how the atoms share the space.", "Our own script averages the atoms' charges, and gives any maximum of the density on a bond between two like atoms of a non-metal or metalloid to those atoms.", "Electrons between the atoms, as in an electride, count as an atom's unless the density has a maximum there.", "The remaining notes are on the crystal's structure and ground state.", "Without a U, r²SCAN can turn an insulating oxide or halide with moments into a metal.", "r²SCAN can give a metal moments that are too large, or that the real one lacks, and can choose the wrong order."], "caution": "The crystal's structure or ground state is in some doubt; see the notes after the results.", "structure": {"cell": {"a": 3.107, "b": 9.797, "c": 7.284}, "sites": [["Ca", "4c", 0, 0.2502, 0.25], ["Rh", "4a", 0, 0, 0], ["O", "4c", 0, 0.9245, 0.25], ["O", "8f", 0, 0.3731, 0.552]], "relaxed_in": "r²SCAN", "starting_structure": "a calculated one from the Materials Project"}, "values": {"mean_charges_e": {"Ca": 1.59, "Rh": 1.57, "O": -1.05}, "mean_basin_volumes_Å3": {"Ca": 10.7, "Rh": 11.0, "O": 11.3}}, "ground_state": {"method": "r²SCAN", "program": "our DFT code", "energy_above_hull_meV_per_atom": 0, "magnetic_order": "ferromagnetic", "kind_of_order_is_decided_in_this_method": false}, "notes_on_the_results": {"notes": ["The remaining notes are on the crystal's structure and ground state.", "The magnetic order is undecided, since the lowest states are too close to rank with confidence.", "The ground state leaves out spin–orbit coupling, which is strong on Rh, and can change or remove the moments, and with them the order and any gap."]}, "run_times": {"this_property": ["Our DFT code, r²SCAN single point with Bader charges (10 atoms, 864 k-points, spin-polarised): 14 s on 16 vCPUs (AMD EPYC)."]}}